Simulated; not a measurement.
{"formula": "La4BCl4", "space_group": "C2/m", "property": "orbital make-up of the electronic states", "method": {"name": "r²SCAN+rVV10, with Löwdin's projections of the states", "program": "our DFT code", "known_error": "In our tests on 61 crystals, our DFT code and VASP agreed within 0.05 eV on a centre and 1 point on a share nine times in ten, but another choice of orbitals often changes a share by 10 to 60% of itself, and typically moves a centre by 0.1 eV, or by 0.3 for an early metal's d and 0.7 for a metal's p."}, "notes": ["Our DFT code projects the states on free atoms' orbitals, made orthogonal by Löwdin's method, and our own script averages over energy, so counts and shares are approximate.", "A shell's centre is the mean energy of the middle 80% of its filled states, over all its element's atoms, and its marks are the means around their 10% and 90% points. Its count includes its share of the bonds, so a formally empty shell has one too.", "Energies are from the Fermi level, and states are counted down to −12 eV, or −17 for La 5d, B 2p and Cl 3p. A shell may have gaps between its marks, so its centre is a mean and needn't be a level. Weight in a distant band can pull a mark far out, and the centre too.", "Densities of states are of both spins, and are converged to about 5%, except beside narrow peaks and in dips. Those at the Fermi level are averaged over about 0.1 eV, so beside a steep edge they take in its tail.", "The rest of the states lies in shells that aren't named, such as most elements' outer s, or in no orbital, as between the atoms. Most metals' empty p shells aren't projected on, so their neighbours' counts and shares take in part of that weight.", "The d shell of La is wide enough to take in part of the neighbours' states, so its weight in the filled states and at the Fermi level can be too high.", "The f shell of La is empty in the free atom, so its count is mixed in from other states, and its weight in the filled states and at the Fermi level depends much on the projection."], "values": {"filled_shells": {"La 5d": {"electrons_per_atom": 2.0, "centre_eV": -2.31, "lower_mark_eV": -6.7, "upper_mark_eV": -0.2}, "La 4f": {"electrons_per_atom": 0.1, "centre_eV": -2.41, "lower_mark_eV": -6.3, "upper_mark_eV": -0.2}, "B 2p": {"electrons_per_atom": 2.3, "centre_eV": -1.02, "lower_mark_eV": -1.5, "upper_mark_eV": -0.6}, "Cl 3p": {"electrons_per_atom": 5.3, "centre_eV": -6.27, "lower_mark_eV": -6.9, "upper_mark_eV": -5.7}}, "states_at_the_fermi_level_per_eV_per_atom": 0.43, "mean_states_per_eV_per_atom_in_ranges_from_the_fermi_level": {"−1.5 to 0 eV": 0.63, "−0.3 to 0 eV": 0.49, "0 to 0.3 eV": 0.35, "0 to 1.5 eV": 0.71}, "shares_at_the_fermi_level_percent": {"La 5d": 78, "La 4f": 9, "B 2p": 4, "Cl 3p": 4, "the rest": 5}, "states_at_the_fermi_level_per_eV_per_atom_of_its_element": {"La 5d": 0.74, "La 4f": 0.089, "B 2p": 0.16, "Cl 3p": 0.038}}, "structure": {"cell": {"a": 13.286, "b": 4.1, "c": 10.333, "beta": 120.82}, "sites": [["La", "4i", 0.1857, 0, 0.2782], ["La", "4i", 0.4025, 0, 0.0778], ["B", "2a", 0, 0, 0], ["Cl", "4i", 0.1794, 0, 0.77], ["Cl", "4i", 0.4035, 0, 0.6005]], "relaxed_in": "r²SCAN+rVV10", "starting_structure": "a calculated one from the Alexandria database"}, "ground_state": {"method": "r²SCAN+rVV10", "program": "our DFT code", "energy_above_hull_meV_per_atom": 8, "magnetic_order": "none"}, "notes_on_the_results": {"notes": ["Within 1.5 eV of the Fermi level the density of states, per eV and atom and averaged over about 0.1 eV, is highest (1.81) at the upper end of that range. Within 1.5 eV of the Fermi level it is lowest (0.18) at −1.45 eV."]}, "run_times": {"this_property": ["Our DFT code, r²SCAN+rVV10 single point with density of states (9 atoms, 9×9×9 k-mesh, 17×17×17 k-mesh for the density of states): 60 s on 16 vCPUs (AMD EPYC)."]}}